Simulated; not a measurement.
{"series": "On GaF₃(01-12) with one added GaF₃ unit, one Ga atom takes one HCOO after another", "what_changes": "their number", "about": "These values are gathered from the members' own records, and the series may have further members that aren't given here. A pair of members is compared in the methods that have both. The methods disagree on it if two put it in opposite orders, each by more than any stated margin, and it's otherwise too close to tell if one is within that margin. Signs are counted likewise. A percentage is null where the mean size is within the margin. Agreement between methods doesn't show that they're right.", "quantities": [{"quantity": "the energy to take up the last ligand from its acid, in eV", "methods_and_checks": ["A model of a step in thermal atomic layer etching. Materials and reagents are varied systematically, so this pair needn't be a known or workable etch. Each value is the energy of its equation's right side less the left, so a large positive one is a very unfavourable step. What isn't in square brackets is a gas. Each gas is the one written molecule, though some would condense or form dimers, as those of Al and Ga do strongly. Plane-wave PAW DFT, with no zero-point terms. Learned potentials proposed the structures, r²SCAN+rVV10 converged them, and any other method is a single point on those. RPBE has no dispersion term, so can put a state that dispersion binds, as it does a large adsorbed molecule, far too high. This sort missed our check against the temperatures at which chlorosilanes and TiCl₄ begin to etch fluoride powders, which tests only an order. Over 17 cases, the energy of an atom's whole removal from one flat face in r²SCAN+rVV10 put 28 of 38 like pairs (74%) in the measured order, where the mark was 75% and chance gives 50%. Those cases rest on seven slabs, and no other ligand or sort of surface was tested. With two or more ligands on the atom, one search alone can miss a far lower form. "], "members": [{"member": "1", "note": "[surface] + HCOOH → [Ga with 1 HCOO] + HF. By a learned potential, the surface with 1 HCOO on its Ga atom and 1 F fewer is metastable by about 1.0 eV.", "r²SCAN+rVV10": -0.62, "HSE06-D3(BJ)": -0.65, "rev-vdW-DF2": -0.59, "RPBE": -0.26, "ωB97M-V": -0.68}, {"member": "2", "note": "[Ga with 1 HCOO] + HCOOH → [Ga with 2 HCOO] + HF. By a learned potential, the surface with 1 HCOO on its Ga atom and 1 F fewer is metastable by about 1.0 eV.", "r²SCAN+rVV10": -0.64, "HSE06-D3(BJ)": -0.6, "rev-vdW-DF2": -0.55, "RPBE": -0.12, "ωB97M-V": -0.65}, {"member": "3", "note": "[Ga with 2 HCOO] + HCOOH → [Ga with 3 HCOO] + HF. By a learned potential, the surface with 2 HCOO on its Ga atom and 2 F fewer is metastable by about 0.4 eV.", "r²SCAN+rVV10": -0.62, "HSE06-D3(BJ)": -0.52, "rev-vdW-DF2": -0.5, "RPBE": 0.08, "ωB97M-V": -0.63}], "agreement": {"margin": 0.03, "all methods but RPBE": {"on_each_member's_sign": {"agree": 3, "disagree": 0}, "on_each_pair's_order": {"agree": 0, "disagree": 0, "too_close_to_tell": 3}}, "all methods": {"on_each_member's_sign": {"agree": 2, "disagree": 1}, "on_each_pair's_order": {"agree": 0, "disagree": 0, "too_close_to_tell": 3}}, "HSE06-D3(BJ) against r²SCAN+rVV10": {"on_each_member's_sign": {"agree": 3, "disagree": 0}, "on_each_pair's_order": {"agree": 0, "disagree": 0, "too_close_to_tell": 3}, "mean_difference": 0.0367, "mean_absolute_difference_as_percent_of_the_mean_size": 9.0, "mean_absolute_difference_in_changes_between_members_as_percent_of_their_mean_size": null}, "rev-vdW-DF2 against r²SCAN+rVV10": {"on_each_member's_sign": {"agree": 3, "disagree": 0}, "on_each_pair's_order": {"agree": 0, "disagree": 0, "too_close_to_tell": 3}, "mean_difference": 0.08, "mean_absolute_difference_as_percent_of_the_mean_size": 12.8, "mean_absolute_difference_in_changes_between_members_as_percent_of_their_mean_size": null}, "ωB97M-V against r²SCAN+rVV10": {"on_each_member's_sign": {"agree": 3, "disagree": 0}, "on_each_pair's_order": {"agree": 0, "disagree": 0, "too_close_to_tell": 3}, "mean_difference": -0.0267, "mean_absolute_difference_as_percent_of_the_mean_size": 4.3, "mean_absolute_difference_in_changes_between_members_as_percent_of_their_mean_size": null}, "RPBE against r²SCAN+rVV10": {"on_each_member's_sign": {"agree": 2, "disagree": 1}, "on_each_pair's_order": {"agree": 0, "disagree": 0, "too_close_to_tell": 3}, "mean_difference": 0.527, "mean_absolute_difference_as_percent_of_the_mean_size": 84.0, "mean_absolute_difference_in_changes_between_members_as_percent_of_their_mean_size": null}}}, {"quantity": "the energy for the atom to leave with its ligands, in eV", "methods_and_checks": ["A model of a step in thermal atomic layer etching. Materials and reagents are varied systematically, so this pair needn't be a known or workable etch. Each value is the energy of its equation's right side less the left, so a large positive one is a very unfavourable step. What isn't in square brackets is a gas. Each gas is the one written molecule, though some would condense or form dimers, as those of Al and Ga do strongly. Plane-wave PAW DFT, with no zero-point terms. Learned potentials proposed the structures, r²SCAN+rVV10 converged them, and any other method is a single point on those. RPBE has no dispersion term, so can put a state that dispersion binds, as it does a large adsorbed molecule, far too high. This sort missed our check against the temperatures at which chlorosilanes and TiCl₄ begin to etch fluoride powders, which tests only an order. Over 17 cases, the energy of an atom's whole removal from one flat face in r²SCAN+rVV10 put 28 of 38 like pairs (74%) in the measured order, where the mark was 75% and chance gives 50%. Those cases rest on seven slabs, and no other ligand or sort of surface was tested. With two or more ligands on the atom, one search alone can miss a far lower form. "], "members": [{"member": "1", "note": "[Ga with 1 HCOO] → [vacancy] + GaF₂(HCOO). By a learned potential, the surface with 1 HCOO on its Ga atom and 1 F fewer is metastable by about 1.0 eV.", "r²SCAN+rVV10": 3.15, "HSE06-D3(BJ)": 2.71, "rev-vdW-DF2": 2.36, "RPBE": 0.95, "ωB97M-V": 3.04}, {"member": "2", "note": "[Ga with 2 HCOO] → [vacancy] + GaF(HCOO)₂. By a learned potential, the surface with 2 HCOO on its Ga atom and 2 F fewer is metastable by about 0.4 eV.", "r²SCAN+rVV10": 3.65, "HSE06-D3(BJ)": 3.21, "rev-vdW-DF2": 2.82, "RPBE": 1.11, "ωB97M-V": 3.58}, {"member": "3", "note": "[Ga with 3 HCOO] → [vacancy] + Ga(HCOO)₃.", "r²SCAN+rVV10": 4.15, "HSE06-D3(BJ)": 3.67, "rev-vdW-DF2": 3.27, "RPBE": 1.15, "ωB97M-V": 4.12}], "agreement": {"margin": 0.03, "all methods but RPBE": {"on_each_member's_sign": {"agree": 3, "disagree": 0}, "on_each_pair's_order": {"agree": 3, "disagree": 0}}, "all methods": {"on_each_member's_sign": {"agree": 3, "disagree": 0}, "on_each_pair's_order": {"agree": 3, "disagree": 0}}, "HSE06-D3(BJ) against r²SCAN+rVV10": {"on_each_member's_sign": {"agree": 3, "disagree": 0}, "on_each_pair's_order": {"agree": 3, "disagree": 0}, "mean_difference": -0.453, "mean_absolute_difference_as_percent_of_the_mean_size": 12.4, "mean_absolute_difference_in_changes_between_members_as_percent_of_their_mean_size": 4.0}, "rev-vdW-DF2 against r²SCAN+rVV10": {"on_each_member's_sign": {"agree": 3, "disagree": 0}, "on_each_pair's_order": {"agree": 3, "disagree": 0}, "mean_difference": -0.833, "mean_absolute_difference_as_percent_of_the_mean_size": 22.8, "mean_absolute_difference_in_changes_between_members_as_percent_of_their_mean_size": 9.0}, "ωB97M-V against r²SCAN+rVV10": {"on_each_member's_sign": {"agree": 3, "disagree": 0}, "on_each_pair's_order": {"agree": 3, "disagree": 0}, "mean_difference": -0.07, "mean_absolute_difference_as_percent_of_the_mean_size": 1.9, "mean_absolute_difference_in_changes_between_members_as_percent_of_their_mean_size": 8.0}, "RPBE against r²SCAN+rVV10": {"on_each_member's_sign": {"agree": 3, "disagree": 0}, "on_each_pair's_order": {"agree": 3, "disagree": 0}, "mean_difference": -2.58, "mean_absolute_difference_as_percent_of_the_mean_size": 70.7, "mean_absolute_difference_in_changes_between_members_as_percent_of_their_mean_size": 80.0}}}, {"quantity": "the energy of the whole removal from this site, in eV", "methods_and_checks": ["A model of a step in thermal atomic layer etching. Materials and reagents are varied systematically, so this pair needn't be a known or workable etch. Each value is the energy of its equation's right side less the left, so a large positive one is a very unfavourable step. What isn't in square brackets is a gas. Each gas is the one written molecule, though some would condense or form dimers, as those of Al and Ga do strongly. Plane-wave PAW DFT, with no zero-point terms. Learned potentials proposed the structures, r²SCAN+rVV10 converged them, and any other method is a single point on those. RPBE has no dispersion term, so can put a state that dispersion binds, as it does a large adsorbed molecule, far too high. This sort missed our check against the temperatures at which chlorosilanes and TiCl₄ begin to etch fluoride powders, which tests only an order. Over 17 cases, the energy of an atom's whole removal from one flat face in r²SCAN+rVV10 put 28 of 38 like pairs (74%) in the measured order, where the mark was 75% and chance gives 50%. Those cases rest on seven slabs, and no other ligand or sort of surface was tested. With two or more ligands on the atom, one search alone can miss a far lower form. "], "members": [{"member": "1", "note": "[surface] + HCOOH → [vacancy] + GaF₂(HCOO) + HF.", "r²SCAN+rVV10": 2.53, "HSE06-D3(BJ)": 2.05, "rev-vdW-DF2": 1.77, "RPBE": 0.69, "ωB97M-V": 2.36}, {"member": "2", "note": "[surface] + 2 HCOOH → [vacancy] + GaF(HCOO)₂ + 2 HF.", "r²SCAN+rVV10": 2.39, "HSE06-D3(BJ)": 1.95, "rev-vdW-DF2": 1.69, "RPBE": 0.73, "ωB97M-V": 2.24}, {"member": "3", "note": "[surface] + 3 HCOOH → [vacancy] + Ga(HCOO)₃ + 3 HF.", "r²SCAN+rVV10": 2.27, "HSE06-D3(BJ)": 1.9, "rev-vdW-DF2": 1.63, "RPBE": 0.85, "ωB97M-V": 2.15}], "agreement": {"margin": 0.03, "all methods but RPBE": {"on_each_member's_sign": {"agree": 3, "disagree": 0}, "on_each_pair's_order": {"agree": 3, "disagree": 0}}, "all methods": {"on_each_member's_sign": {"agree": 3, "disagree": 0}, "on_each_pair's_order": {"agree": 0, "disagree": 3}}, "HSE06-D3(BJ) against r²SCAN+rVV10": {"on_each_member's_sign": {"agree": 3, "disagree": 0}, "on_each_pair's_order": {"agree": 3, "disagree": 0}, "mean_difference": -0.43, "mean_absolute_difference_as_percent_of_the_mean_size": 17.9, "mean_absolute_difference_in_changes_between_members_as_percent_of_their_mean_size": 42.3}, "rev-vdW-DF2 against r²SCAN+rVV10": {"on_each_member's_sign": {"agree": 3, "disagree": 0}, "on_each_pair's_order": {"agree": 3, "disagree": 0}, "mean_difference": -0.7, "mean_absolute_difference_as_percent_of_the_mean_size": 29.2, "mean_absolute_difference_in_changes_between_members_as_percent_of_their_mean_size": 46.2}, "ωB97M-V against r²SCAN+rVV10": {"on_each_member's_sign": {"agree": 3, "disagree": 0}, "on_each_pair's_order": {"agree": 3, "disagree": 0}, "mean_difference": -0.147, "mean_absolute_difference_as_percent_of_the_mean_size": 6.1, "mean_absolute_difference_in_changes_between_members_as_percent_of_their_mean_size": 19.2}, "RPBE against r²SCAN+rVV10": {"on_each_member's_sign": {"agree": 3, "disagree": 0}, "on_each_pair's_order": {"agree": 0, "disagree": 3}, "mean_difference": -1.64, "mean_absolute_difference_as_percent_of_the_mean_size": 68.4, "mean_absolute_difference_in_changes_between_members_as_percent_of_their_mean_size": 161.5}}}, {"quantity": "the energy of the whole removal from the bulk crystal, in eV", "methods_and_checks": ["A model of a step in thermal atomic layer etching. Materials and reagents are varied systematically, so this pair needn't be a known or workable etch. Each value is the energy of its equation's right side less the left, so a large positive one is a very unfavourable step. What isn't in square brackets is a gas. Each gas is the one written molecule, though some would condense or form dimers, as those of Al and Ga do strongly. Plane-wave PAW DFT, with no zero-point terms. Learned potentials proposed the structures, r²SCAN+rVV10 converged them, and any other method is a single point on those. RPBE has no dispersion term, so can put a state that dispersion binds, as it does a large adsorbed molecule, far too high. This sort missed our check against the temperatures at which chlorosilanes and TiCl₄ begin to etch fluoride powders, which tests only an order. Over 17 cases, the energy of an atom's whole removal from one flat face in r²SCAN+rVV10 put 28 of 38 like pairs (74%) in the measured order, where the mark was 75% and chance gives 50%. Those cases rest on seven slabs, and no other ligand or sort of surface was tested. With two or more ligands on the atom, one search alone can miss a far lower form. "], "members": [{"member": "1", "note": "[Ga's share of the crystal] + HCOOH → GaF₂(HCOO) + HF.", "r²SCAN+rVV10": 2.46, "HSE06-D3(BJ)": 2.1, "rev-vdW-DF2": 1.83, "RPBE": 0.88, "ωB97M-V": 2.31}, {"member": "2", "note": "[Ga's share of the crystal] + 2 HCOOH → GaF(HCOO)₂ + 2 HF.", "r²SCAN+rVV10": 2.31, "HSE06-D3(BJ)": 2.0, "rev-vdW-DF2": 1.75, "RPBE": 0.92, "ωB97M-V": 2.19}, {"member": "3", "note": "[Ga's share of the crystal] + 3 HCOOH → Ga(HCOO)₃ + 3 HF.", "r²SCAN+rVV10": 2.2, "HSE06-D3(BJ)": 1.94, "rev-vdW-DF2": 1.69, "RPBE": 1.04, "ωB97M-V": 2.1}], "agreement": {"margin": 0.03, "all methods but RPBE": {"on_each_member's_sign": {"agree": 3, "disagree": 0}, "on_each_pair's_order": {"agree": 3, "disagree": 0}}, "all methods": {"on_each_member's_sign": {"agree": 3, "disagree": 0}, "on_each_pair's_order": {"agree": 0, "disagree": 3}}, "HSE06-D3(BJ) against r²SCAN+rVV10": {"on_each_member's_sign": {"agree": 3, "disagree": 0}, "on_each_pair's_order": {"agree": 3, "disagree": 0}, "mean_difference": -0.31, "mean_absolute_difference_as_percent_of_the_mean_size": 13.3, "mean_absolute_difference_in_changes_between_members_as_percent_of_their_mean_size": 38.5}, "rev-vdW-DF2 against r²SCAN+rVV10": {"on_each_member's_sign": {"agree": 3, "disagree": 0}, "on_each_pair's_order": {"agree": 3, "disagree": 0}, "mean_difference": -0.567, "mean_absolute_difference_as_percent_of_the_mean_size": 24.4, "mean_absolute_difference_in_changes_between_members_as_percent_of_their_mean_size": 46.2}, "ωB97M-V against r²SCAN+rVV10": {"on_each_member's_sign": {"agree": 3, "disagree": 0}, "on_each_pair's_order": {"agree": 3, "disagree": 0}, "mean_difference": -0.123, "mean_absolute_difference_as_percent_of_the_mean_size": 5.3, "mean_absolute_difference_in_changes_between_members_as_percent_of_their_mean_size": 19.2}, "RPBE against r²SCAN+rVV10": {"on_each_member's_sign": {"agree": 3, "disagree": 0}, "on_each_pair's_order": {"agree": 0, "disagree": 3}, "mean_difference": -1.38, "mean_absolute_difference_as_percent_of_the_mean_size": 59.3, "mean_absolute_difference_in_changes_between_members_as_percent_of_their_mean_size": 161.5}}}]}